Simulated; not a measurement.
{"formula": "SrYAuTe2S", "space_group": "Cmcm", "property": "effective masses", "method": {"name": "r²SCAN+rVV10 without spin–orbit coupling or phonons, as the bare bands' conductivity masses, averaged over each edge's carriers at 300 K", "program": "The DFT code and BoltzTraP2 26.3.1", "known_error": "In our tests against HSE06 with spin–orbit coupling, r²SCAN's mean masses were 8% off for the electrons of 12 semiconductors and 13% off for the holes of nine, which were mostly too light."}, "notes": ["A carrier's mass is the harmonic mean over directions.", "The distance to the next band is the least at one k-point, among the states within 0.1 eV of the edge.", "Spin–orbit coupling on its heavy atoms can change the masses markedly.", "Coordinates of k are in the reciprocal axes of the conventional cell.", "The remaining notes are on the crystal's structure and ground state.", "Without spin–orbit coupling, a narrow gap in r²SCAN+rVV10 of a compound of Sb, Te, Hg or Tl can be too wide as well as too narrow."], "structure": {"cell": {"a": 4.285, "b": 14.453, "c": 10.531}, "sites": [["Sr", "4c", 0, 0.273, 0.25], ["Y", "4a", 0, 0, 0], ["Au", "4c", 0, 0.5203, 0.25], ["Te", "8f", 0, 0.3512, 0.5578], ["S", "4c", 0, 0.9234, 0.25]], "relaxed_in": "r²SCAN+rVV10", "starting_structure": "a calculated one from the Open Quantum Materials Database"}, "values": {"electron_mass_mₑ": 0.64, "electron_masses_by_direction_mₑ": {"along a": 0.38, "along c": 0.84, "along b": 1.1}, "electron_density_of_states_mass_mₑ": 0.82, "effective_density_of_conduction_states_at_300_K_per_cm3": 1.9e+19, "conduction_bottom_at": "zone-boundary point k = (0, 1, 0)", "distance_to_the_next_conduction_band_eV": 0.18, "hole_mass_mₑ": 0.39, "hole_masses_by_direction_mₑ": {"along a": 0.2, "along b": 0.5, "along c": 1.9}, "hole_density_of_states_mass_mₑ": 0.53, "effective_density_of_valence_states_at_300_K_per_cm3": 9.8e+18, "valence_top_at": "Γ", "distance_to_the_next_valence_band_eV": 0.09}, "ground_state": {"method": "r²SCAN+rVV10", "program": "dft", "energy_above_hull_meV_per_atom": 98, "magnetic_order": "none"}, "run_times": {"this_property": ["r²SCAN+rVV10 single point with band energies, 6 runs (12 atoms, 80 k-points): from 11 s (bands at 42 k-points) to 28 s (bands at 320 k-points) on 16 vCPUs (AMD EPYC), summing to 1.8 min.", "BoltzTraP2, band interpolation and Boltzmann transport (12 atoms, 7 bands, 584 irreducible k-points): 13 s on 4 vCPUs (Intel Xeon).", "Together these used 29 vCPU-minutes."]}}